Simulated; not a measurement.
{"property": "migration barrier of a dopant or an impurity", "host": "Al", "host_structure": "fcc", "guest": "Cu", "defect": "Cu on a site of Al, paired with a vacancy of Al", "definition": "The highest point of the lowest path that was found on which the guest can travel without end in at least one direction, counted from the defect's lowest form (a form is a relaxed local minimum). As for diffusion in equilibrium, the path needn't pass through that form, though a guest that starts there has to get out of it first. Only paths on which the vacancy stays within 4.0 Å of the guest's site count, so the path has any way that the vacancy needs round the guest as well as their exchange. It leaves out the energy to form the vacancy.", "method": "Plane-wave PAW DFT in our DFT code, on the host's r²SCAN lattice, with the supercell fixed and all atoms free. Forms were relaxed from many starts and joined by climbing-image elastic bands, in r²SCAN at 420 eV, in 108 sites with 3×3×3 k-points. In all it took 7 relaxations and 8 bands in r²SCAN. r²SCAN's barrier is from single points on the deciding structures, at 520 eV with 6×6×6 k-points. It has no spin polarisation. There is no zero-point, thermal, spin–orbit or added dispersion term.", "known_errors": "r²SCAN missed 10 measured activation energies of solutes in Cu and Al by 0.23 eV on average (at worst 0.56 too low). No other host was checked. The search can miss a lower form or path. A second one, with other random starts and twice the effort, moved 3 of 97 barriers by over 0.1 eV. VASP, on the same structures, came within 0.02 eV of 18 r²SCAN barriers of closed-shell defects in hosts with a gap, on average, and 0.11 at worst.", "migration_barrier_eV": {"r2SCAN": 0.66}, "r2SCAN_barrier_is_for_travel": "in all three dimensions", "highest_hop_in_which_the_guest_moves": {"top_over_the_lowest_form_eV": {"r2SCAN": 0.66}, "top_over_its_own_lower_end_in_r2SCAN_as_relaxed_eV": 0.65}, "diffusion_by_thermal_vacancies": {"about": "The activation energy is the formation energy, less the binding (positive if they attract), plus the migration barrier, all in r²SCAN.", "r2SCAN_vacancy_formation_eV": 0.79, "r2SCAN_binding_of_the_lowest_pair_eV": 0.04, "r2SCAN_activation_energy_eV": 1.42}, "directions": {"about": "These are r²SCAN's as relaxed, and those by extent count from form A. Directions and planes are in the conventional cell, and stand for their equivalents, which together may span more dimensions than one path does. All but the lowest had a lighter search, and so are upper bounds.", "r2SCAN_barriers_by_extent_of_travel_eV": {"in all three dimensions": 0.65}}, "path": {"about": "Structures and energies here are r²SCAN's as relaxed, before the final single points, and energies count from form A. A letter stands for all of a form's copies by symmetry, and a hop may be taken either way. Up to five of the lowest forms are listed, with those on the path. Other atoms than those named may lie well off their sites.", "forms": {"A": {"r2SCAN_energy_eV": 0.0, "is": "Cu on a site of Al, with a site of Al empty 2.8 Å from its own. Nearest to the guest are 11 Al at 2.73 to 2.79 Å."}, "B": {"r2SCAN_energy_eV": 0.05, "is": "Cu on a site of Al, with a site of Al empty 4.0 Å from its own. Nearest to the guest are 12 Al at 2.77 to 2.80 Å."}}, "hops": [{"hop": 1, "between": ["A", "A"], "largest_moves": "Cu by 3.0 Å", "r2SCAN_energies_along_it_eV": [0.0, 0.15, 0.43, 0.65, 0.57, 0.43, 0.15, 0.0], "is_the_highest": true}, {"hop": 2, "between": ["A", "A"], "largest_moves": "Al by 2.6 Å", "r2SCAN_energies_along_it_eV": [0.0, 0.14, 0.46, 0.57, 0.55, 0.3, 0.12, 0.0]}], "a_sequence_of_hops_that_repeats": [1, 2], "at_the_highest_saddle": "Nearest to the guest are 4 Al at 2.47 to 2.48 Å and 4 Al at 3.02 to 3.05 Å."}, "r2SCAN_as_relaxed_by_sites_in_the_supercell_eV": {"108": 0.65}, "structures": {"about": "The cells are the host's r²SCAN ones. The atoms are those within 4.5 Å of the guest, in Å from it, as r²SCAN relaxed them. The saddle needn't lie beside the lowest form.", "space_group": "Fm-3m (225)", "conventional_cell_ang": [[3.992, 0.0, 0.0], [0.0, 3.992, 0.0], [0.0, 0.0, 3.992]], "supercell_ang": [[0.0, 0.0, 11.975], [11.975, 0.0, 0.0], [0.0, 11.975, 0.0]], "lowest_form": ["Cu 0.00 0.00 0.00", "Al -1.93 -1.93 0.00", "Al 0.05 -1.92 1.97", "Al -1.92 0.05 1.97", "Al 0.05 -1.92 -1.97", "Al -1.92 0.05 -1.97", "Al 2.01 0.09 1.89", "Al 0.09 2.01 -1.90", "Al 0.09 2.01 1.89", "Al 2.01 0.08 -1.90", "Al -1.93 2.01 0.00", "Al 2.01 -1.93 0.00", "Al 0.05 -3.95 0.00", "Al -3.95 0.05 0.00", "Al 0.05 0.05 3.99", "Al 0.05 0.05 -3.99", "Al 4.04 0.07 0.00", "Al 0.07 4.04 0.00"], "highest_saddle": ["Cu 0.00 0.00 0.00", "Al 0.97 -0.97 2.05", "Al 0.97 -0.97 -2.05", "Al -0.99 0.99 2.04", "Al -0.99 0.99 -2.04", "Al 2.88 -0.91 0.00", "Al 0.91 -2.88 0.00", "Al -0.93 2.90 0.00", "Al -2.91 0.93 0.00", "Al 2.97 1.03 1.99", "Al -1.03 -2.97 1.99", "Al 2.97 1.03 -1.99", "Al -1.03 -2.97 -1.99", "Al 1.00 2.99 1.99", "Al 1.00 2.99 -1.99", "Al -2.99 -1.00 1.99", "Al -2.99 -1.00 -1.99", "Al 2.96 2.98 0.00", "Al -2.98 -2.96 0.00", "Al 1.00 1.02 4.02", "Al -1.02 -1.00 4.02", "Al 1.00 1.02 -4.02", "Al -1.02 -1.00 -4.02"]}, "warnings_in_any_run_including_those_set_aside": {"cutoff_below_recommended": "The cutoff of 420 eV is below the recommended 500 eV."}, "run_times": ["a stretch of the search, which is many r²SCAN relaxations and elastic bands, in our DFT code (107 atoms): 4,331 s on 16 vCPUs (AMD EPYC).", "r²SCAN single point, at the higher cutoff and on the finer mesh, in our DFT code, 4 runs (107 atoms): 433 to 589 s each on 16 vCPUs (AMD EPYC).", "r²SCAN relaxation and single point of a cell without the pair, in our DFT code, 3 runs (107 to 108 atoms): 501 to 530 s each on 16 vCPUs (AMD EPYC)."]}